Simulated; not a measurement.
{"formula": "ZnSiAsP", "space_group": "Cc", "property": "self-trapping of a carrier as a small polaron", "of": {"carrier": "electron"}, "method": {"name": "r²SCAN supercell at one k-point, searched from several distortions in PBEsol, with the carrier's self-interaction avoided by taking its energy from an orbital of the distorted, neutral cell and its forces from a run with a twentieth of it", "program": "VASP 6.6.1, with our DFT code for the permittivities", "known_error": "In 34 cases in oxides and halides, of which only three were free holes, it agreed with measurement on whether a carrier traps itself."}, "notes": ["A starting distortion around a single atom was calculated for Si and Zn, and for no other element.", "The remaining notes are on the crystal's structure and ground state.", "The gap in r²SCAN is typically 20 to 30% too narrow, by our tests."], "values": {"trapping_energy_eV": 0.0}, "structure": {"cell": {"a": 7.771, "b": 7.766, "c": 6.576, "beta": 125.75}, "sites": [["Zn", "4a", 0, 0.1338, 0], ["Si", "4a", 0.0137, 0.3803, 0.4998], ["As", "4a", 0.1403, 0.1307, 0.7499], ["P", "4a", 0.1256, 0.3842, 0.2502]], "relaxed_in": "r²SCAN", "starting_structure": "a calculated one from the Open Quantum Materials Database"}, "ground_state": {"method": "r²SCAN", "program": "our DFT code", "energy_above_hull_meV_per_atom": 4, "magnetic_order": "none"}, "notes_on_the_results": {"notes": ["The supercell has 48 atoms, and its images lie 10.2 Å apart. In that cell, at one mean-value k-point, away from Γ, VASP relaxed three starting distortions with PBEsol, in which none bound the electron, and then the likeliest of them with r²SCAN. In r²SCAN, at that k-point, the undistorted cell's lowest empty orbital is 39% on Zn, 27% on Si, 26% on As and 9% on P, counting only what lies within spheres about the atoms, which would miss much of it if it is s-like.", "No self-trapped electron was found. From the likeliest starting structure it spread too far to count as localised in both functionals, even when the forces that it exerts on the atoms were artificially increased. So the trapping energy is given as 0. A large polaron, wider than the cell, isn't ruled out."]}, "run_times": {"this_property": ["Our DFT code, r²SCAN single point (8 atoms, 60 k-points): 10 s on 4 vCPUs (AMD EPYC).", "Our DFT code, r²SCAN DFPT Γ-point phonons, permittivity and Born charges with their ground state (8 atoms, 128 k-points, 432-point k-mesh for the density and further k-points of its own for the field's response): 75 s on 16 vCPUs (AMD EPYC)."]}}